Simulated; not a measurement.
{"formula": "Ag2CdSiTeSe3", "space_group": "Cm", "property": "point defect", "of": {"defect": "F on Se's site", "site": ["Se", "2a", 0.8543, 0, 0.7006]}, "method": {"name": "HSE06 supercell at one k-point, with the atoms held where r²SCAN+rVV10 left them after a search in PBEsol, and corrected for its size", "program": "VASP 6.6.1, with our DFT code for the band gap and the permittivities, and pydefect 0.10.1 for the correction"}, "notes": ["Charges from +1 to −3 were calculated, in a supercell of 48 atoms whose images lie 11.1 Å apart. There, at one mean-value k-point, away from Γ, VASP relaxed 22 defect structures with PBEsol, and then, with r²SCAN+rVV10, the best at each charge that the defect held. A relaxation stops, often at its first step in the second functional, once it is predicted to gain under 4 meV more in the first or 8 meV in the second, and that gain is counted. One that runs out of steps may have up to 50 meV left. The size correction (after Kumagai and Oba) uses a static permittivity of 9.7 to 11.2 by axis. Of two sites it is on the one that is lowest at a charge of +1, by 0.03 eV in PBEsol. Its other charges were started only there, and on another site its levels may differ.", "VASP then ran HSE06 on four of the defect's structures and on the perfect cell, with the atoms held. Those are the states that were stable in r²SCAN or might become so, and the hybrid hasn't tested any other charge. The valence-band top is the perfect cell's highest level, moved by r²SCAN's step from its k-point to the true top, and the gap of 1.2 eV is HSE06's by our DFT code. These values leave out spin–orbit coupling, which hardly changes the ground state's gap.", "Only the nearest neighbours are listed, so longer bonds may be left out.", "A shallow level's depth isn't the hybrid's own, since the model takes its mass and permittivity from the study in r²SCAN.", "The remaining notes are on the crystal's structure and ground state.", "r²SCAN+rVV10 puts Cu's and Ag's filled d levels too high, so such a compound's gap is typically 0.6 to 1.1 eV too narrow, and can close."], "structure": {"cell": {"a": 8.453, "b": 8.272, "c": 7.328, "beta": 124.04}, "sites": [["Ag", "4b", 0, 0.2284, 0], ["Cd", "2a", 0.4725, 0, 0.4823], ["Si", "2a", 0.965, 0, 0.4795], ["Te", "2a", 0.3234, 0, 0.7419], ["Se", "2a", 0.8543, 0, 0.7006], ["Se", "4b", 0.3675, 0.2787, 0.2518]], "relaxed_in": "r²SCAN+rVV10", "starting_structure": "a calculated one from the Open Quantum Materials Database"}, "values": {"host_band_gap_eV": 1.21, "stable_charges": [1, 0], "transition_levels": [{"charges": "+1/0", "above_valence_band_eV": 1.19, "below_conduction_band_eV": 0.02, "kind": "shallow donor"}]}, "ground_state": {"method": "r²SCAN+rVV10", "program": "our DFT code", "energy_above_hull_meV_per_atom": 62, "magnetic_order": "none"}, "notes_on_the_results": {"notes": ["As the Fermi level rises through the gap, the defect's charge goes from +1 to 0. (+1/0) is shallow: no deeper state of its electron was found, and a hydrogen-like model with a calculated band mass of 0.13 free-electron masses binds it by roughly 0.016 eV. No negative state was found to be stable in the gap (though the crossing (+1/−1) lies only 0.43 eV inside the conduction band).", "Counting from the valence-band top, the study from r²SCAN+rVV10's energies, in the same gap, has (+1/0) shallow, about 0.016 eV from the conduction-band bottom by a hydrogen-like model.", "At a charge of +1, it has 1 Si at 1.62 Å, where Se had 1 Si at 2.28 Å, 2 Ag at 2.62 Å and 1 Cd at 2.68 Å (of which 2 Ag are now 3.86 to 3.93 Å away and 1 Cd is now 3.45 Å away), and lies 0.8 Å off the site, and 2 Ag atoms have moved 0.8 Å away from the defect's site."], "on_the_method": {"known_error": "Twenty donors' levels were 0.13 eV from measured ones on average, but the eight deeper than 0.1 eV were 0.3 off and the worst 1.2."}}, "run_times": {"this_property": ["Our DFT code, r²SCAN single point, 2 runs (8 atoms): 11 s (45 k-points) and 22 s (180 k-points) on 4 vCPUs (AMD EPYC).", "Our DFT code, r²SCAN single point with band energies (8 atoms, 120 k-points, bands at 195 k-points): 22 s on 16 vCPUs (AMD EPYC).", "Our DFT code, r²SCAN single point with band energies, 2 runs (8 atoms, 120 k-points, bands at 15 k-points): 28 to 32 s each on 4 vCPUs (Intel Xeon).", "Our DFT code, HSE06 single point with band energies (8 atoms, 75 k-points, bands at 1 k-point): 80 s on 16 vCPUs (AMD EPYC).", "Our DFT code, r²SCAN single point with band energies (8 atoms, 100 k-points, bands at 4 k-points): 17 s on 4 vCPUs (AMD EPYC).", "Our DFT code, r²SCAN DFPT Γ-point phonons, permittivity and Born charges with their ground state (8 atoms, 180 k-points, further k-points of its own for the field's response): 2.6 min on 16 vCPUs (AMD EPYC).", "pydefect, finite-size charge corrections, 27 runs: 2 to 3 s each on 4 vCPUs (AMD EPYC), summing to 68 s.", "Its runs, timed or not, include those on the perfect crystal, and the semilocal search for the defect's structures."]}}